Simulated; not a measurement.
{"formula": "Li2ZnW2O8", "space_group": "P-1", "property": "spin–orbit splittings at the band edges", "method": {"name": "r²SCAN with spin–orbit coupling", "program": "dft", "known_error": "In our tests on 11 semiconductors with no atom heavier than tellurium, r²SCAN's split-off energies were typically 5% under the measured ones (in Carrier and Wei, arXiv:cond-mat/0403409), while its gaps are usually too narrow, and its spin splittings have had only one test against measurement (Sakano et al., arXiv:1205.3005)."}, "notes": ["The bands, and so the gap, were made self-consistent with spin–orbit coupling, with no atom moved.", "The crystal has an inversion, which with time reversal keeps every level twofold, so no band's spins are split.", "Coordinates of k are in the reciprocal axes of the conventional cell.", "The remaining notes are on the crystal's structure and ground state.", "In a wide-gap oxide of Ti, V, Nb, Ta, Mo or W, the gap in r²SCAN is typically 0 to 15% below the measured edge of absorption, by our tests."], "values": {"r²SCAN_gap_without_the_coupling_eV": 3.69, "r²SCAN_gap_with_the_coupling_eV": 3.67, "valence_top_at": "zone-boundary point k = (0.5, −0.5, 0)", "conduction_bottom_at": "near k = (−0.51, 0.12, 0.03)", "valence_spin_splitting_meV": 0, "valence_spin_splitting_coefficient_α_eV_Å": 0, "conduction_spin_splitting_meV": 0, "conduction_spin_splitting_coefficient_α_eV_Å": 0}, "structure": {"cell": {"a": 4.915, "b": 5.641, "c": 5.871, "alpha": 108.65, "beta": 91.88, "gamma": 115.9}, "sites": [["Li", "2i", 0.4742, 0.9327, 0.2538], ["Zn", "1a", 0, 0, 0], ["W", "2i", 0.2356, 0.4639, 0.6654], ["O", "2i", 0.0144, 0.7498, 0.19], ["O", "2i", 0.0529, 0.7216, 0.6648], ["O", "2i", 0.4541, 0.2764, 0.5449], ["O", "2i", 0.4666, 0.2398, 0.0795]], "relaxed_in": "r²SCAN", "starting_structure": "a calculated one from the Open Quantum Materials Database"}, "ground_state": {"method": "r²SCAN", "program": "dft", "energy_above_hull_meV_per_atom": 0, "magnetic_order": "none"}, "notes_on_the_results": {"notes": ["Without the coupling, neither edge is a threefold level that lies clear of the other bands, so no split-off energy is given."]}, "run_times": {"this_property": ["r²SCAN+SOC single point with band energies (13 atoms, 72 k-points, with a search for the band edges over many further k-points): 8 s on 16 vCPUs (AMD EPYC)."]}}